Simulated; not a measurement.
{"material": "amorphous Si₆₂Zr₂₃B₁₅ oxide", "family": "silicate glasses and oxynitrides", "design": {"base": "Si", "second": "Zr", "second_percent": 23, "third": "B", "third_percent": 15, "fourth": null, "fourth_percent": 0, "nitrogen": 0}, "nominal_atomic_percent": {"B": 5.13, "O": 65.81, "Si": 21.2, "Zr": 7.86}, "method": "One cell of this glass, which learned potentials quenched from the melt and DFT then relaxed. One cell's values scatter about the glass's. Springs kept the hot anions from pairing. So fast a quench leaves more disorder than a real glass has, and the composition may really crystallise or unmix. VASP then calculated the cells in r²SCAN+rVV10 at one k-point, without spin. A cell counts as relaxed if no force is over 0.15 eV/Å. A learned potential proposes how the ions follow a strain or a field, and directions in which it slides are pinned. That can leave one cell's modulus a fifth too high. The moduli are Voigt's averages, an upper bound. Neighbours are counted within 1.32 times the cation's usual distance to its three nearest anions, and their means are over the cations. The mean bond length averages each kind of bond's median. The formation energy is from the elements' crystals and molecules, whose runs had their own cutoff and k-meshes, with no correction. The electrons' responses are plain r²SCAN's. The spectrum is of independent electrons on a finer mesh, with the empty bands raised by HSE06's shift. Tauc's line is fitted where α is 30,000 to 200,000 per cm, and no gap is given where it ends well below the cells' lowest transitions. The index is at 633 nm, from ε∞ in a finite field, with that spectrum's dispersion.", "check_against_measurements": {"summary": "Against measurements on dense films and bulk glasses of oxides and oxynitrides, this method's mean error, and its root-mean-square error in a change, were: density 1% low and 5% (45 cases); Young's modulus 18% low and 21% (29 cases); index 1% high and 3% (34 cases); dielectric constant κ 3% low and 37% (76 cases); Tauc gap 13% low and 23% (31 cases, and 1 with no value). Over amorphous materials of all sorts, they were 1% high and 2% for 50 bond lengths, and 1% high and 13% for 53 coordination numbers. No formation energy or thermal conductivity was compared.", "properties": {"density": {"bar": "met", "least_change_taken_as_resolved": "12%"}, "Young's modulus": {"bar": "missed, with an error in a change of 21% (23% among films), against a bar of 11% and 64% for predicting no change", "least_change_taken_as_resolved": "26%"}, "refractive index": {"bar": "missed, with an error in a change of 4.1% among films, against a bar of 3.5% and 19% for predicting no change", "least_change_taken_as_resolved": "7%"}, "dielectric constant κ": {"bar": "missed, with an error in a change of 37% (45% among films), against a bar of 15% and 90% for predicting no change", "least_change_taken_as_resolved": "57%"}, "Tauc gap": {"bar": "missed, with an error in a change of 23%, against a bar of 9% and 39% for predicting no change", "least_change_taken_as_resolved": "26%"}, "mean bond length": {"bar": "missed, with an error in a change of 2.7% among films, against a bar of 2% and 22% for predicting no change", "least_change_taken_as_resolved": "4%"}, "mean coordination number": {"bar": "missed, with an error in a change of 13% (15% among films), against a bar of 10% and 69% for predicting no change", "least_change_taken_as_resolved": "17%"}}}, "atoms_in_the_cell": {"B": 4, "O": 66, "Si": 22, "Zr": 8}, "density_g_per_cm3": 2.97, "youngs_modulus_gpa": 76.509, "mean_coordination": 4.235, "mean_bond_length_angstrom": 1.748, "formation_energy_ev_per_atom": -3.057, "static_dielectric_constant": 6.327, "refractive_index": 1.641, "tauc_gap_ev": 5.815, "bulk_modulus_gpa": 46.768, "shear_modulus_gpa": 31.168, "electronic_dielectric_constant": 2.645, "hse06_gap_between_levels_at_gamma_ev": 5.195, "failures": [], "structure_from_the_learned_potential": {"cubic_cell_side_angstrom": 11.119, "positions_angstrom": {"B": [[7.226, 4.367, 3.088], [1.478, 4.407, 7.774], [9.339, 10.952, 2.628], [3.418, 0.002, 9.89]], "O": [[4.571, 7.914, 0.216], [7.645, 4.739, 7.225], [9.892, 4.76, 5.815], [3.276, 5.957, 2.577], [3.522, 10.628, 2.28], [6.914, 8.869, 0.304], [5.697, 0.43, 4.695], [9.455, 3.571, 9.277], [7.251, 3.271, 2.316], [11.011, 7.172, 4.023], [0.899, 5.013, 1.796], [6.481, 5.529, 2.806], [10.742, 8.396, 0.977], [6.325, 9.038, 5.312], [9.246, 2.233, 5.416], [0.667, 10.392, 10.699], [1.919, 8.688, 3.263], [0.844, 8.941, 5.662], [3.884, 9.62, 4.644], [7.872, 1.45, 10.203], [8.101, 7.952, 9.291], [2.05, 10.791, 6.999], [4.208, 6.599, 9.008], [3.215, 8.398, 7.128], [10.716, 0.123, 5.949], [3.086, 3.671, 1.174], [8.707, 0.645, 7.622], [8.987, 0.883, 2.03], [5.467, 2.72, 0.317], [1.786, 3.49, 6.79], [2.298, 6.746, 5.012], [0.866, 3.993, 8.916], [10.793, 2.129, 7.566], [7.497, 4.231, 10.923], [8.034, 6.767, 5.633], [1.789, 1.25, 1.05], [5.395, 8.241, 2.593], [6.415, 1.684, 7.987], [1.822, 5.713, 7.64], [9.191, 9.95, 10.638], [3.028, 4.314, 4.541], [6.216, 0.277, 1.532], [9.903, 3.774, 0.716], [5.99, 2.975, 5.28], [7.815, 7.756, 2.785], [4.213, 4.4, 6.839], [9.641, 6.476, 7.723], [2.688, 6.007, 0.05], [9.409, 5.977, 10.329], [10.374, 3.636, 3.382], [4.732, 10.517, 6.895], [3.671, 2.01, 5.634], [10.718, 8.165, 9.499], [5.318, 5.551, 0.105], [4.741, 6.389, 4.966], [1.714, 11.056, 4.344], [0.023, 1.782, 10.187], [3.561, 10.035, 9.105], [8.002, 4.39, 4.217], [2.43, 0.924, 9.678], [5.499, 4.045, 9.115], [9.683, 9.885, 3.189], [9.531, 5.848, 2.113], [4.211, 0.123, 10.991], [7.036, 10.388, 9.159], [4.454, 2.111, 3.136]], "Si": [[10.664, 9.242, 10.738], [9.506, 7.127, 9.174], [2.457, 5.113, 1.402], [10.482, 4.56, 2.038], [5.211, 10.185, 5.391], [7.515, 0.798, 8.75], [10.866, 2.825, 8.996], [3.155, 3.504, 5.946], [1.183, 0.825, 10.751], [1.034, 10.554, 5.756], [5.002, 1.896, 4.636], [7.787, 9.32, 10.107], [2.753, 10.054, 3.576], [9.078, 4.418, 10.586], [3.406, 5.844, 4.174], [5.885, 4.072, 10.628], [4.086, 6.566, 10.589], [9.396, 3.692, 4.685], [9.815, 1.282, 6.625], [8.792, 5.692, 6.585], [3.346, 9.947, 7.505], [1.223, 7.882, 4.512]], "Zr": [[6.6, 7.314, 4.431], [6.126, 3.499, 7.251], [9.823, 7.772, 2.591], [6.347, 7.073, 1.394], [7.367, 1.787, 0.993], [3.521, 6.492, 7.165], [5.077, 9.839, 1.17], [3.733, 1.813, 1.345]]}}, "structure_relaxed_by_dft": {"cubic_cell_side_angstrom": 11.101, "positions_angstrom": {"B": [[7.211, 4.351, 3.091], [1.466, 4.407, 7.757], [9.359, 10.94, 2.633], [3.417, 0.027, 9.893]], "O": [[4.563, 7.906, 0.225], [7.624, 4.743, 7.21], [9.888, 4.728, 5.812], [3.273, 5.96, 2.561], [3.52, 10.613, 2.281], [6.917, 8.802, 0.294], [5.696, 0.432, 4.684], [9.418, 3.584, 9.255], [7.241, 3.247, 2.324], [10.993, 7.132, 4.031], [0.888, 5.02, 1.793], [6.464, 5.508, 2.799], [10.724, 8.381, 0.978], [6.332, 9.027, 5.32], [9.213, 2.208, 5.399], [0.672, 10.382, 10.673], [1.912, 8.667, 3.263], [0.843, 8.919, 5.663], [3.886, 9.602, 4.642], [7.859, 1.466, 10.182], [8.105, 7.951, 9.225], [2.045, 10.781, 7.0], [4.229, 6.599, 8.99], [3.218, 8.393, 7.116], [10.692, 0.108, 5.955], [3.074, 3.687, 1.141], [8.685, 0.625, 7.624], [9.018, 0.886, 2.021], [5.464, 2.706, 0.324], [1.767, 3.488, 6.765], [2.311, 6.735, 5.009], [0.856, 3.989, 8.903], [10.751, 2.139, 7.546], [7.47, 4.264, 10.916], [8.06, 6.761, 5.614], [1.76, 1.248, 1.065], [5.388, 8.222, 2.598], [6.386, 1.673, 7.968], [1.83, 5.711, 7.629], [9.176, 9.929, 10.614], [3.035, 4.308, 4.522], [6.258, 0.233, 1.526], [9.873, 3.767, 0.71], [5.98, 2.988, 5.259], [7.804, 7.742, 2.783], [4.192, 4.387, 6.833], [9.661, 6.443, 7.711], [2.659, 6.024, 0.034], [9.389, 5.992, 10.323], [10.359, 3.621, 3.373], [4.734, 10.513, 6.895], [3.666, 2.001, 5.617], [10.724, 8.155, 9.475], [5.279, 5.533, 0.112], [4.755, 6.376, 4.952], [1.712, 11.035, 4.344], [11.1, 1.784, 10.166], [3.544, 10.039, 9.107], [7.991, 4.376, 4.218], [2.433, 0.964, 9.687], [5.476, 4.037, 9.1], [9.69, 9.871, 3.201], [9.496, 5.836, 2.11], [4.217, 0.146, 10.992], [6.998, 10.374, 9.169], [4.462, 2.108, 3.111]], "Si": [[10.655, 9.227, 10.716], [9.511, 7.121, 9.147], [2.441, 5.127, 1.388], [10.457, 4.552, 2.033], [5.212, 10.173, 5.391], [7.486, 0.792, 8.741], [10.826, 2.831, 8.978], [3.138, 3.493, 5.928], [1.165, 0.837, 10.736], [1.031, 10.535, 5.758], [4.998, 1.898, 4.615], [7.773, 9.291, 10.083], [2.752, 10.033, 3.576], [9.051, 4.432, 10.569], [3.415, 5.837, 4.158], [5.864, 4.063, 10.617], [4.07, 6.567, 10.568], [9.383, 3.669, 4.68], [9.782, 1.266, 6.617], [8.795, 5.676, 6.574], [3.346, 9.941, 7.505], [1.221, 7.857, 4.515]], "Zr": [[6.606, 7.306, 4.429], [6.106, 3.494, 7.24], [9.809, 7.756, 2.597], [6.335, 7.04, 1.388], [7.374, 1.77, 1.001], [3.531, 6.486, 7.15], [5.07, 9.812, 1.184], [3.701, 1.828, 1.332]]}}, "run_times": ["melt and quench on the learned potential PET-MAD-S 1.6 (with VASP's single points, to correct its pressure), 6 runs (97 to 102 atoms): 5,915 to 14,819 s each on 4 vCPUs (AMD EPYC).", "r²SCAN+rVV10 relaxation in VASP, 6 runs (97 to 102 atoms): 257 to 699 s each on 16 vCPUs (AMD EPYC, Intel Xeon).", "r²SCAN response to a field in VASP, 4 runs (97 to 102 atoms): 1,469 to 2,194 s each on 16 vCPUs (AMD EPYC, Intel Xeon).", "r²SCAN response to a field in VASP (again, by damped steps, as the Born charges had missed their sum rule) (102 atoms): 3,092 s on 16 vCPUs (AMD EPYC).", "r²SCAN+rVV10 force constants in VASP, 4 runs (97 to 102 atoms): 528 to 937 s each on 16 vCPUs (AMD EPYC).", "r²SCAN+rVV10 elastic constants in VASP, 6 runs (97 to 102 atoms): 743 to 1,724 s each on 16 vCPUs (AMD EPYC, Intel Xeon).", "HSE06 levels in VASP, 4 runs (97 to 102 atoms): 158 to 218 s each on 16 vCPUs (AMD EPYC, Intel Xeon).", "r²SCAN optical spectrum in VASP, 4 runs (97 to 102 atoms): 356 to 875 s each on 16 vCPUs (AMD EPYC, Intel Xeon)."]}